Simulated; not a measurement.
{"formula": "Y2NiRh4As3", "space_group": "P-4m2", "property": "electric field gradients and quadrupole couplings", "method": {"name": "r²SCAN", "program": "our DFT code", "known_error": "In our tests on 74 crystals, none a known magnet or with a U, 83 quadrupole couplings lay typically 10% from the measured ones, but small ones can be far off, and in four salts with nearly degenerate d orbitals Fe's Mössbauer splittings were mostly 1.6 to 3 times too large."}, "notes": ["The gradients are for atoms at rest. Vzz is the tensor's principal value of largest size. A coupling is the size of eQVzz/h, for the isotope's tabulated quadrupole moment Q (Stone, IAEA, INDC(NDS)-0833, 2021). A site's number counts its element's sites in the structure's order.", "The gradient at Ni is less sure than the known error says. In our repeats of gradients over 0.3 × 10²¹ V/m² that passed our other checks, our DFT code's and VASP's sizes differed by over a quarter at 17 of 48 sites of Ni and 12 of 44 of Ir, against 4% of all others.", "The gradients are those of the magnetic state, whose order, uneven filling of the orbitals or slight distortion can give a site a gradient or an asymmetry that the structure's symmetry forbids. Where it makes a site's atoms differ, the largest is given. An NQR line leaves out the hyperfine field of that order, which would split it.", "The remaining notes are on the crystal's structure and ground state.", "r²SCAN can give a metal moments that are too large, or that the real one lacks, and can choose the wrong order."], "caution": "Some of these results are doubtful; see the notes after them.", "structure": {"cell": {"a": 4.114, "c": 10.063}, "sites": [["Y", "2g", 0, 0.5, 0.2414], ["Ni", "1a", 0, 0, 0], ["Rh", "1c", 0.5, 0.5, 0.5], ["Rh", "1d", 0, 0, 0.5], ["Rh", "2g", 0, 0.5, 0.8735], ["As", "1b", 0.5, 0.5, 0], ["As", "2g", 0, 0.5, 0.6399]], "relaxed_in": "r²SCAN", "starting_structure": "a calculated one from the Alexandria database"}, "values": {"sites": {"Y": {"Vzz_1e21_V_per_m2": -1.95, "asymmetry": 0.09}, "Ni": {"Vzz_1e21_V_per_m2": 0.26, "asymmetry": 0.0, "isotope": "61Ni", "quadrupole_coupling_size_MHz": 1.0, "highest_NQR_line_MHz": 0.5}, "Rh1": {"Vzz_1e21_V_per_m2": -2.99, "asymmetry": 0.0}, "Rh2": {"Vzz_1e21_V_per_m2": -1.32, "asymmetry": 0.0}, "Rh3": {"Vzz_1e21_V_per_m2": 6.26, "asymmetry": 0.85}, "As1": {"Vzz_1e21_V_per_m2": 1.76, "asymmetry": 0.0, "Vzz_axis": "along c", "isotope": "75As", "quadrupole_coupling_size_MHz": 13.2, "highest_NQR_line_MHz": 6.62}, "As2": {"Vzz_1e21_V_per_m2": -6.76, "asymmetry": 0.31, "Vzz_axis": "along c (towards a neighbouring Rh)", "isotope": "75As", "quadrupole_coupling_size_MHz": 50.9, "highest_NQR_line_MHz": 25.8}}}, "ground_state": {"method": "r²SCAN", "program": "our DFT code", "energy_above_hull_meV_per_atom": 53, "magnetic_order": "ferromagnetic", "kind_of_order_is_decided_in_this_method": false}, "notes_on_the_results": {"notes": ["By Löwdin's projections, As1's p orbital along the axis of Vzz holds 1.22 electrons, and the two across it 1.27 each on average; As2's p orbital along the axis of Vzz holds 1.22 electrons, and the two across it 1.20 each on average. These counts move charge from anions to cations, so they compare only between sites with like neighbours, and to about 0.03 electron. In our tests an imbalance of under 0.2 electron followed the gradient poorly.", "At Y, Ni, Rh1, Rh2 and Rh3, a coarser mesh of k-points may change the gradient by up to a quarter, or by 0.04 × 10²¹ V/m² where it is small.", "Where the asymmetry is near 1, Vzz's sign and axis say little.", "The remaining notes are on the crystal's structure and ground state.", "The magnetic order is undecided, since the lowest states are too close to rank with confidence."]}, "run_times": {"this_property": ["Our DFT code, r²SCAN single point with electric field gradients, 2 runs (10 atoms, spin-polarised): 70 s (1,152 k-points) and 1.9 min (2,312 k-points) on 16 vCPUs (AMD EPYC).", "Our DFT code, r²SCAN single point (10 atoms, 864 k-points, spin-polarised): 77 s on 16 vCPUs (AMD EPYC).", "Together these used 69 vCPU-minutes."]}}